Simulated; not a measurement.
{"material": "amorphous SiO₂/largely crystalline HfO₂ with an oxide layer of Tc, at 10.9×10¹⁴ cations/cm²", "family": "thinner and thicker dipole layers between amorphous silica and largely crystalline hafnia", "design": {"dopant": "Tc", "codopant": null, "share": 50, "cations": 12}, "added_cations_1e14_per_cm2": {"Tc": 10.88}, "method": "Learned potentials made this structure. NEP89 quenched the two films, and PET-MAD relaxed them, and then, with every mass set to 25 u, melted the middle of the stack at 5000 K, held it at 3200 K for 4.5 ps, cooled it to 1400 K in 9 ps and then to 100 K, and relaxed it. r²SCAN at 500 eV (PAW, Γ point, dipole correction) then relaxed it for up to 12 steps, towards 0.12 eV/Å. Atoms tagged 0 stayed where the potentials put them, and those tagged 2 moved as one body. The undoped stacks' and crystalline oxides' values were calculated beforehand in the DFT code, with the same PAW files. A threshold shift is the vacuum step of a blank, which is the same stack with a layer of HfO₂, less this stack's. In trials with Tc alone, at eight cations a cell, no chain of bonds joined the silica to the hafnia in 8 of 11 cells. The shift of such a cell is that of two separate faces with the oxide between them, and not of a bonded gate stack. The blank's layer has as many cations as this one. What HSE06 adds to the blank is taken from a blank with eight. No cell was tested for whether bonds still join the silica to the hafnia.", "check_against_measurements": "At this dose the method failed its check. With La, Al and Y, mean shifts from the blank were 0.37 V off, where predicting no shift gives 0.29, though the three came out in the measured order. From the stack with no layer, which wasn't the check's zero, they were 0.20 V off. The measured values were interpolated or scaled from other doses, and the other elements and quantities are unchecked at this one. No measured shift was compared for Tc.", "limits": "There is no silicon channel, gate metal or fixed charge, and the layer was put at the interface by hand. The potentials have no explicit long-range electrostatics. PET-MAD's energies favour large dipoles more than r²SCAN's do, so it probably exaggerates differences between layers. The slab's free faces can set its gap. The melt's height is fixed by an assumed volume for each oxide, which the added thickness mostly repeats.", "note": "This is one small glass. Its step scatters from glass to glass by 0.6 to 1.2 V, depending on the layer, so only the mean of many is a prediction. A state's shares are as the DFT code divides it among the atoms, and another division would give other shares.", "zero_of_the_shifts": "The blank only adds HfO₂ to HfO₂, which should shift nothing, yet its vacuum step lies 0.41 ± 0.05 V from that of the stack with no layer, for an unknown cause. So the zero of these shifts is unsure by about that much, and those from the blank were mostly more negative than the measured ones.", "r2SCAN": {"vacuum_step_hafnia_less_silica_eV": -1.688, "slab_gap_eV": 0.901, "highest_filled_state_shares": {"Si": 0.0, "O": 0.95, "Hf": 0.04, "Tc": 0.0}, "lowest_empty_state_shares": {"Si": 0.0, "O": 0.49, "Hf": 0.02, "Tc": 0.49}, "threshold_shift_V": 0.339, "largest_force_left_eV_per_angstrom": 0.369, "dopants": {"Tc": {"effective_coordination_number": 3.79, "oxygen_bond_angstrom": 1.716, "share_of_its_oxygens_on_Si": 0.0, "share_of_its_oxygens_on_Hf": 0.33}}, "Si_O_Si_bridges": 48, "oxygens_on_one_Si": 0, "O_O_bonds": 0}, "structure_from_the_learned_potentials": {"cell_angstrom": [10.5, 10.5, 35.0], "elements": "Si O Si Si Si O O O O Si O O Si O O O O O Si O O Si O O Si Si O Si O Si O O O O Si O O Si O Si O O O Si Si O Si Si Si O Si O O O Si O O O O O O O O Si O O O O O Si O O O Hf Hf Hf Hf Hf Hf O Hf O Hf O O O O O Hf Hf O O O O Hf O O O Hf O O O O O Hf O O O O Hf Hf Hf Hf O O O O O O O O Hf O Hf O O O Hf O O O O Hf O O O O Hf O Hf O O Hf O O O O O Tc O O Tc O O O O Tc O O O O O Tc O O Tc Tc Tc Tc O Tc O O Tc O O O O O O Tc O O O O O O Tc O O O O O O O O O O", "tags": "111101100011101111100011001001100010010001111001001111000110010000110111121221211111212122211222211112121211212212112211112112211122112222221222111111111111111111111111111111111111111111111111111111", "positions_angstrom": [[9.343, 8.642, 11.575], [8.884, 10.168, 11.567], [6.6, 7.677, 11.742], [2.281, 7.26, 9.326], [8.864, 7.868, 6.214], [10.145, 2.055, 11.685], [1.665, 5.977, 10.119], [5.533, 2.681, 6.552], [7.373, 4.471, 5.912], [2.384, 2.802, 8.767], [3.039, 9.448, 12.597], [9.307, 3.992, 10.207], [5.1, 4.93, 11.57], [10.433, 10.126, 8.442], [4.457, 10.022, 10.344], [8.735, 1.296, 9.605], [9.386, 8.012, 10.064], [3.23, 1.682, 9.549], [8.056, 7.458, 9.28], [9.747, 3.645, 5.263], [7.304, 3.575, 8.356], [9.928, 2.061, 5.643], [5.955, 6.218, 12.08], [0.329, 8.711, 12.225], [4.35, 5.27, 8.672], [6.373, 3.944, 7.062], [2.3, 8.422, 10.438], [0.784, 9.171, 7.43], [3.167, 4.187, 8.552], [2.018, 5.533, 11.66], [2.429, 1.132, 19.583], [6.188, 0.344, 5.533], [8.029, 0.079, 7.378], [1.421, 7.861, 8.116], [0.138, 3.385, 10.898], [2.064, 2.247, 7.304], [4.922, 0.519, 7.886], [5.956, 2.01, 11.723], [10.311, 8.581, 6.293], [8.949, 4.845, 6.044], [3.718, 6.763, 8.751], [2.007, 6.872, 12.585], [8.138, 7.807, 12.327], [8.526, 4.506, 8.91], [4.607, 0.85, 9.436], [1.906, 10.106, 6.747], [2.13, 1.106, 6.171], [8.825, 1.219, 11.228], [5.07, 1.144, 6.385], [5.334, 5.141, 7.403], [4.502, 9.914, 11.976], [5.604, 8.788, 12.363], [5.735, 1.791, 10.12], [7.887, 5.879, 9.421], [7.746, 10.481, 5.772], [3.649, 1.097, 5.587], [9.071, 6.394, 5.539], [5.24, 4.932, 9.963], [5.625, 3.528, 12.175], [9.815, 1.931, 7.272], [0.899, 1.515, 5.172], [5.016, 0.89, 12.483], [9.45, 4.824, 7.601], [9.256, 0.728, 8.211], [8.181, 7.773, 7.699], [7.981, 8.925, 5.333], [3.506, 4.958, 11.866], [7.534, 1.813, 11.97], [8.751, 1.072, 5.055], [1.918, 8.404, 12.016], [6.768, 8.001, 10.126], [1.076, 3.019, 9.647], [1.682, 8.945, 26.04], [7.023, 9.055, 29.515], [3.35, 4.754, 25.772], [8.773, 6.471, 28.416], [5.27, 1.219, 28.414], [3.582, 10.248, 25.853], [5.271, 6.468, 28.418], [0.347, 3.625, 15.75], [8.696, 2.177, 19.925], [8.926, 5.273, 16.75], [1.886, 7.588, 24.596], [5.178, 3.59, 25.758], [1.77, 10.35, 29.885], [1.762, 6.24, 26.278], [0.026, 5.062, 27.937], [8.228, 7.13, 22.616], [0.022, 9.058, 29.516], [1.771, 6.469, 28.421], [0.018, 10.312, 27.932], [5.273, 0.846, 26.405], [4.198, 1.175, 24.266], [3.52, 10.307, 27.93], [0.022, 3.805, 29.518], [7.023, 2.332, 28.126], [1.769, 2.656, 29.942], [6.969, 3.624, 23.993], [6.874, 4.762, 25.885], [6.94, 1.21, 24.436], [8.699, 6.229, 26.273], [8.773, 7.906, 29.943], [1.855, 0.938, 26.246], [5.271, 10.348, 29.887], [6.969, 10.224, 25.811], [0.023, 7.588, 28.126], [10.209, 1.158, 24.14], [8.8, 1.022, 26.272], [8.77, 10.348, 29.891], [5.204, 7.506, 24.711], [8.773, 1.22, 28.416], [3.522, 9.055, 29.514], [10.475, 4.95, 25.699], [1.771, 7.909, 29.945], [2.257, 7.389, 22.366], [5.281, 6.162, 26.315], [7.024, 10.305, 27.93], [3.521, 7.581, 28.129], [8.678, 3.666, 26.159], [3.583, 8.84, 24.328], [6.938, 6.123, 24.386], [8.049, 4.955, 22.568], [0.021, 2.34, 28.123], [8.639, 7.435, 24.646], [3.51, 6.268, 24.45], [7.022, 7.582, 28.127], [8.768, 5.098, 29.888], [8.607, 2.38, 24.642], [1.618, 3.846, 25.487], [0.03, 6.671, 24.422], [5.272, 2.656, 29.94], [3.518, 5.055, 27.934], [0.152, 10.326, 25.804], [9.582, 5.347, 14.07], [7.019, 5.056, 27.932], [3.521, 2.332, 28.127], [5.27, 5.097, 29.89], [3.52, 3.804, 29.518], [8.773, 2.656, 29.944], [1.769, 1.221, 28.412], [5.337, 8.911, 26.121], [5.272, 7.907, 29.941], [7.022, 3.804, 29.516], [1.771, 5.099, 29.897], [5.245, 7.556, 22.489], [5.668, 5.128, 18.719], [3.451, 7.331, 17.365], [6.936, 8.73, 24.199], [3.746, 7.679, 21.512], [3.062, 4.61, 17.305], [1.1, 6.314, 16.013], [0.481, 4.814, 20.48], [9.599, 5.609, 21.184], [6.255, 5.002, 21.459], [8.358, 3.286, 21.511], [9.209, 7.786, 15.405], [2.893, 6.044, 16.446], [8.398, 2.659, 17.961], [8.943, 9.086, 25.713], [8.201, 10.057, 14.23], [5.599, 2.295, 22.271], [1.97, 1.071, 22.612], [0.491, 0.329, 22.582], [8.765, 9.718, 22.282], [1.642, 9.352, 18.244], [7.303, 8.846, 22.116], [10.177, 5.157, 15.625], [7.278, 2.473, 16.556], [1.243, 10.462, 19.432], [0.346, 9.972, 14.974], [8.057, 9.405, 18.513], [3.781, 5.946, 15.024], [8.195, 2.415, 15.139], [9.291, 9.474, 15.359], [0.912, 4.376, 11.936], [9.47, 4.266, 23.902], [10.387, 3.412, 19.595], [3.978, 3.674, 20.295], [0.631, 9.386, 23.75], [9.273, 8.358, 19.01], [5.573, 4.133, 20.057], [6.424, 1.02, 16.727], [3.87, 6.548, 20.286], [10.004, 1.308, 21.503], [6.557, 2.728, 19.729], [6.721, 8.586, 17.946], [1.512, 4.337, 21.715], [5.165, 2.556, 23.863], [3.933, 3.741, 23.664], [8.804, 10.146, 17.022], [7.145, 8.281, 20.51], [3.668, 9.19, 20.776], [1.273, 5.869, 19.437], [7.745, 0.268, 19.592], [6.168, 3.731, 16.432], [6.136, 10.06, 22.165], [0.924, 9.674, 21.033], [10.264, 0.769, 18.992]]}, "structure_after_r2SCAN": {"cell_angstrom": [10.5, 10.5, 35.0], "elements": "Si O Si Si Si O O O O Si O O Si O O O O O Si O O Si O O Si Si O Si O Si O O O O Si O O Si O Si O O O Si Si O Si Si Si O Si O O O Si O O O O O O O O Si O O O O O Si O O O Hf Hf Hf Hf Hf Hf O Hf O Hf O O O O O Hf Hf O O O O Hf O O O Hf O O O O O Hf O O O O Hf Hf Hf Hf O O O O O O O O Hf O Hf O O O Hf O O O O Hf O O O O Hf O Hf O O Hf O O O O O Tc O O Tc O O O O Tc O O O O O Tc O O Tc Tc Tc Tc O Tc O O Tc O O O O O O Tc O O O O O O Tc O O O O O O O O O O", "tags": "111101100011101111100011001001100010010001111001001111000110010000110111121221211111212122211222211112121211212212112211112112211122112222221222111111111111111111111111111111111111111111111111111111", "positions_angstrom": [[9.332, 8.661, 11.611], [8.877, 10.193, 11.696], [6.595, 7.677, 11.742], [2.283, 7.262, 9.32], [8.864, 7.868, 6.214], [10.149, 2.06, 11.694], [1.653, 5.989, 10.119], [5.533, 2.681, 6.552], [7.373, 4.471, 5.912], [2.384, 2.802, 8.767], [3.035, 9.461, 12.596], [9.304, 3.971, 10.198], [5.093, 4.934, 11.562], [10.433, 10.126, 8.442], [4.456, 10.026, 10.343], [8.738, 1.249, 9.628], [9.362, 8.069, 10.084], [3.233, 1.685, 9.553], [8.059, 7.472, 9.284], [9.747, 3.645, 5.263], [7.304, 3.575, 8.356], [9.928, 2.061, 5.643], [5.949, 6.217, 12.084], [0.334, 8.717, 12.234], [4.35, 5.27, 8.672], [6.373, 3.944, 7.062], [2.312, 8.418, 10.439], [0.784, 9.171, 7.43], [3.167, 4.187, 8.552], [2.009, 5.542, 11.655], [2.185, 1.474, 20.31], [6.188, 0.344, 5.533], [8.029, 0.079, 7.378], [1.421, 7.861, 8.116], [0.136, 3.387, 10.901], [2.064, 2.247, 7.304], [4.922, 0.519, 7.886], [5.956, 2.014, 11.715], [10.311, 8.581, 6.293], [8.949, 4.845, 6.044], [3.718, 6.763, 8.751], [2.019, 6.881, 12.584], [8.123, 7.821, 12.349], [8.525, 4.51, 8.907], [4.607, 0.853, 9.432], [1.906, 10.106, 6.747], [2.13, 1.106, 6.171], [8.829, 1.222, 11.248], [5.07, 1.144, 6.385], [5.334, 5.141, 7.403], [4.5, 9.918, 11.971], [5.588, 8.782, 12.359], [5.739, 1.788, 10.117], [7.92, 5.89, 9.444], [7.746, 10.481, 5.772], [3.649, 1.097, 5.587], [9.071, 6.394, 5.539], [5.244, 4.937, 9.962], [5.602, 3.526, 12.171], [9.815, 1.931, 7.272], [0.899, 1.515, 5.172], [5.028, 0.888, 12.482], [9.45, 4.824, 7.601], [9.256, 0.728, 8.211], [8.181, 7.773, 7.699], [7.981, 8.925, 5.333], [3.498, 4.964, 11.858], [7.536, 1.848, 11.971], [8.751, 1.072, 5.055], [1.917, 8.411, 12.011], [6.759, 7.998, 10.129], [1.086, 3.02, 9.664], [1.179, 9.394, 26.697], [6.578, 9.504, 30.237], [2.954, 5.192, 26.508], [8.328, 6.92, 29.138], [4.826, 1.668, 29.135], [3.154, 10.731, 26.553], [4.826, 6.918, 29.139], [0.313, 4.061, 15.79], [8.466, 2.737, 20.583], [9.014, 5.86, 16.766], [1.47, 8.002, 25.301], [4.743, 4.053, 26.503], [1.325, 10.799, 30.606], [1.328, 6.697, 26.996], [-0.419, 5.511, 28.658], [7.843, 7.576, 23.351], [-0.423, 9.507, 30.238], [1.326, 6.918, 29.142], [-0.426, 10.761, 28.653], [4.831, 1.305, 27.113], [3.766, 1.621, 24.936], [3.075, 10.756, 28.651], [-0.423, 4.255, 30.239], [6.578, 2.781, 28.847], [1.324, 3.105, 30.663], [6.563, 4.086, 24.663], [6.406, 5.205, 26.61], [6.483, 1.698, 25.17], [8.274, 6.689, 27.002], [8.328, 8.356, 30.665], [1.404, 1.389, 26.955], [4.826, 10.797, 30.608], [6.517, 10.683, 26.527], [-0.422, 8.037, 28.847], [9.743, 1.581, 24.811], [8.362, 1.486, 26.982], [8.325, 10.797, 30.612], [4.788, 7.962, 25.422], [8.328, 1.669, 29.137], [3.077, 9.504, 30.236], [10.066, 5.41, 26.435], [1.327, 8.358, 30.666], [1.844, 7.851, 23.073], [4.843, 6.631, 27.035], [6.579, 10.754, 28.652], [3.076, 8.031, 28.85], [8.224, 4.124, 26.885], [3.148, 9.283, 25.078], [6.516, 6.568, 25.114], [7.695, 5.415, 23.286], [-0.424, 2.789, 28.844], [8.217, 7.884, 25.388], [3.094, 6.702, 25.171], [6.578, 8.031, 28.848], [8.324, 5.547, 30.609], [8.165, 2.859, 25.373], [1.206, 4.304, 26.214], [-0.4, 7.12, 25.139], [4.827, 3.105, 30.662], [3.073, 5.504, 28.656], [-0.294, 10.783, 26.561], [9.819, 5.985, 14.137], [6.574, 5.505, 28.654], [3.076, 2.782, 28.848], [4.825, 5.546, 30.612], [3.076, 4.253, 30.239], [8.328, 3.106, 30.665], [1.324, 1.67, 29.134], [4.915, 9.374, 26.83], [4.827, 8.356, 30.662], [6.577, 4.253, 30.237], [1.327, 5.548, 30.618], [4.789, 7.945, 23.208], [5.439, 5.762, 19.304], [3.491, 7.775, 17.714], [6.529, 9.185, 24.907], [3.334, 8.06, 22.192], [3.017, 5.064, 17.792], [1.256, 6.728, 16.206], [0.222, 5.407, 21.191], [9.322, 6.07, 21.982], [5.968, 5.481, 22.065], [8.046, 3.751, 22.203], [9.485, 8.665, 15.516], [2.999, 6.44, 16.83], [8.367, 3.249, 18.555], [8.528, 9.551, 26.416], [7.704, 10.461, 14.519], [5.237, 2.634, 22.912], [1.533, 1.489, 23.351], [0.04, 0.779, 23.296], [8.391, 10.185, 22.92], [1.333, 9.73, 18.962], [6.935, 9.278, 22.78], [10.306, 5.658, 15.706], [7.291, 2.878, 17.18], [0.943, 10.875, 20.115], [-0.156, 11.177, 14.91], [7.808, 10.146, 18.867], [4.019, 6.224, 15.516], [8.227, 2.482, 15.822], [9.048, 10.296, 15.509], [0.894, 4.394, 11.938], [9.082, 4.694, 24.632], [10.165, 3.941, 20.382], [3.773, 4.131, 20.767], [0.206, 9.804, 24.33], [8.864, 9.032, 19.522], [5.334, 4.703, 20.595], [6.388, 1.507, 17.644], [3.454, 6.878, 21.013], [9.645, 1.772, 22.149], [6.409, 3.362, 20.264], [6.433, 9.315, 18.466], [1.407, 5.041, 22.319], [4.802, 2.953, 24.488], [3.654, 4.21, 24.315], [8.699, 10.659, 17.347], [6.772, 8.663, 21.222], [3.305, 9.546, 21.409], [0.808, 6.503, 20.064], [7.492, 0.86, 20.104], [6.262, 4.148, 16.828], [5.718, 10.44, 22.835], [0.526, 10.125, 21.706], [10.012, 1.245, 19.627]]}, "run_times": ["melt and quench of 2 cells with the learned potential PET-MAD, 64 runs (198 atoms): 2,517 to 8,341 s each on 4 vCPUs (AMD EPYC, Intel Xeon).", "r²SCAN relaxation, 91 runs (198 atoms): 390 to 1,770 s each on 16 vCPUs (AMD EPYC, Intel Xeon).", "HSE06 single point (198 atoms): 1,706 s on 16 vCPUs (AMD EPYC).", "r²SCAN relaxation, 2 runs (198 atoms): 1,779 to 1,845 s each on 16 vCPUs (AMD EPYC, Intel Xeon)."]}